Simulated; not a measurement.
{"formula": "CrN", "space_group": "I4/m", "property": "magnetic moments under pressure", "method": {"name": "r²SCAN, from cells of slightly less and more volume with the shape and atoms relaxed, at 0 K", "program": "dft", "known_error": "In our tests of r²SCAN on three strongly magnetic metals, the net moment's fall with pressure was within 12% of the measured one in two of them, but three times too small in YFe₂, and in 29 crystals whose d ln m/d ln V was 1 or more, another meta-GGA found no magnetic order in half, and typically differed by a factor of two in the rest."}, "notes": ["r²SCAN can give V, Cr or Mn moments that are too large, or that the real metal lacks, and may then make it far too soft. In one test, on ten metals in which a third or more of the atoms were of those elements and had at least 1 μB, three bulk moduli were 24 to 43% below the measured ones, and the rest within 18%.", "The remaining notes are on the crystal's structure and ground state.", "r²SCAN can give a metal moments that are too large, or that the real one lacks, and can choose the wrong order."], "structure": {"cell": {"a": 7.721, "c": 3.2}, "sites": [["Cr", "8h", 0.1344, 0.3153, 0], ["N", "8h", 0.1023, 0.7364, 0]], "relaxed_in": "r²SCAN", "starting_structure": "a calculated one from the Alexandria database"}, "values": {"log_moment_slope_with_log_volume": 2.32, "hydrostatic_bulk_modulus_GPa": 88.3}, "measured": ["Measured on CrN (Pnma): bulk modulus 262 GPa (powder, 295 K, synchrotron XRD in a diamond-anvil cell).", "Measured on CrN (Pnma): bulk modulus 243 GPa (zero-pressure modulus from compression)."], "ground_state": {"method": "r²SCAN", "program": "dft", "energy_above_hull_meV_per_atom": 384, "magnetic_order": "antiferromagnetic"}, "notes_on_the_results": {"notes": ["With 2% less and more volume (steps of 0.02 in ln V), and the shape and atoms relaxed, in the same magnetic order, the pressure changes by +1.82 and −1.71 GPa, which is a bulk modulus of 88.3 GPa. Each 1% of volume changes a by 0.28% and c by 0.44%.", "The integral of the spin density's size, which is 1.06 μB per atom, changes by −4.60% when squeezed and by +4.69% when stretched, so d ln m/d ln V is 2.32.", "The remaining notes are on the crystal's structure and ground state.", "The crystal lies 384 meV per atom above another structure of this formula, a measured one (COD 9016422) in space group Fm-3m."]}, "run_times": {"this_property": ["r²SCAN relaxation in a fixed cell, 7 runs (16 atoms, 450 k-points, spin-polarised): from 14 s (3 steps) to 24 s (4 steps) on 16 vCPUs (AMD EPYC), summing to 2.3 min."]}}